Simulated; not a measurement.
{"formula": "Hf2CuZn", "space_group": "Fm-3m", "property": "optical response and colour of a metal", "method": {"name": "r²SCAN", "program": "dft", "known_error": "In our tests on 21 metals, its reflectance near 633 nm missed the measured one by 4 percentage points in the median, but by 19 to 28 in copper, TiN and AuAl₂, and in an earlier test by 38 in VN."}, "notes": ["The spectrum is that of independent particles, without local fields or spin–orbit coupling. The free electrons' damping isn't calculated, but taken as 0.1 eV. The transitions between bands are smeared by 0.1 eV, and their lifetimes, which would smooth peaks and dips, are left out.", "A reflectance is a flat surface's at normal incidence, and the colour is that of its mirror reflection in daylight. They and ε are means over polarisations. The film is free-standing and has that mean ε, and the sunlight is AM1.5G. The sphere is far smaller than the wavelength, and a value for a range is a mean over photon energy.", "r²SCAN puts the filled d bands of Cu too high, so any transitions from them begin too low, in a true metal by some tenths of an eV. These are the figures of the magnetic order that is given, and can change much with that order. The plasma energy and colour can be far off if the moments are false.", "The lowest plasmon is taken as the first energy at which ε₁ rises through zero with an ε₂ under 2, or under 5 if that zero is sharp. The strongest peak of energy loss can lie far higher. Over 8 eV ε₁ often grazes zero, so the plasmon can be many eV wide, and another zero could have counted. Its energy hasn't been tested against measurement."], "caution": "The crystal's structure or ground state is in some doubt; see the notes after the results.", "values": {"unscreened_plasma_energy_of_free_electrons_eV": 3.42, "lowest_plasmon_eV": 14.48, "interband_onset_eV": null, "reflectance_percent": {"450 nm": 47, "550 nm": 50, "633 nm": 50, "650 nm": 50}, "permittivity_at_633_nm": {"ε1": 3.2, "ε2": 19}, "interband_ε2": {"0.5 eV": 37, "0.75 eV": 29, "1 eV": 25, "1.25 eV": 26, "1.5 eV": 24, "2 eV": 19, "3 eV": 12, "5 eV": 11}, "colour_CIELAB": {"L*": 76, "a*": -2, "b*": 3, "C*": 3}, "sunlight_absorbed_by_an_opaque_piece_percent": 47, "daylight_through_a_10_nm_film_percent": 25, "absorption_of_a_small_sphere_in_water_um2_per_um3": {"400 to 700 nm": 16, "700 to 1350 nm": 5.6}, "mean_interband_ε2_from_800_to_2500_nm": 27}, "structure": {"cell": {"a": 6.516}, "sites": [["Hf", "8c", 0.25, 0.25, 0.25], ["Cu", "4a", 0, 0, 0], ["Zn", "4b", 0.5, 0.5, 0.5]], "relaxed_in": "r²SCAN", "starting_structure": "a calculated one from the Alexandria database"}, "ground_state": {"method": "r²SCAN", "program": "dft", "energy_above_hull_meV_per_atom": 75, "magnetic_order": "ferromagnetic"}, "notes_on_the_results": {"notes": ["The mean ε₁ first rises through zero at 0.82 eV, but with an ε₂ of 29 that is too damped to count as a plasmon. The lowest zero that is sharp, or has little loss, is the plasmon at 14.48 eV.", "Up to 8 eV, the mean ε₂ of the transitions between bands has local peaks of 15 at 3.6 eV and 11 at 4.9 eV. It is already over 1 at 0.3 eV, the lowest energy that is looked at, so no onset is given. A clear window, in which it stays under 1 just above the plasmon, is looked for only where the plasmon lies under 5 eV.", "Between 0.5 and 5 eV, a small sphere of it in water absorbs with its most prominent peak at 4.00 eV, where its cross-section for each volume is 47 μm² per μm³ and ε is −0.96 + 8.4i. The sphere's plasmon needs ε₁ near −3.5 and a small ε₂.", "The remaining notes are on the crystal's structure and ground state.", "DFT often gives a metal weak moments that the real one lacks, so this one's may not be real."]}, "run_times": {"this_property": ["r²SCAN single point with independent-particle optics (4 atoms, 3,456 k-points, 75 bands, k·p interpolation between the k-points, spin-polarised): 94 s on 4 vCPUs (AMD EPYC)."]}}